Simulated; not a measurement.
{"formula": "Y3Co2Sn3", "space_group": "Cmcm", "property": "Mössbauer parameters", "of": {"nucleus": "119Sn"}, "method": {"name": "r²SCAN", "program": "dft", "known_error": "In our tests its isomer shifts missed 27 measured ones by 0.12 mm/s on average, and its splittings were typically a quarter off, and too large for tin(II)."}, "notes": ["The parameters are for atoms at rest. Velocities are for the γ ray of 23.87 keV. The splitting has the sign of eQVzz, for the excited level's tabulated quadrupole moment Q of −132 mb (Stone, IAEA, INDC(NDS)-0833, 2021). A site's number counts its element's sites in the structure's order.", "The hyperfine field rests on the calculated magnetic order, leaves out its orbital and dipolar parts, and isn't given as a value. At Sb in Pd₂MnSb it was 15% too large (Phys. Rev. C 13, OSTI 7362589).", "The isomer shift is against CaSnO₃ or SnO₂, from the density at the nucleus by a straight line that is fitted to the measured shifts of 27 sites. How well it ranks similar crystals hasn't been tested.", "Spin–orbit coupling is left out, which can move the gradients at and beside Sn. In our tests it moved some heavy elements' by next to nothing, and Bi's in Bi₂Se₃ by over half.", "The gradients are those of the magnetic state, whose order, uneven filling of the orbitals or slight distortion can give a site a gradient or an asymmetry that the structure's symmetry forbids.", "The remaining notes are on the crystal's structure and ground state.", "r²SCAN puts the magnetic metals Cr, Fe and Co too low in energy beside many of their compounds, so one that has been made can seem unstable, most of all where that element is among its competing phases.", "r²SCAN can give a metal moments that are too large, or that the real one lacks, and can choose the wrong order."], "caution": "The crystal's structure or ground state is in some doubt; see the notes after the results.", "structure": {"cell": {"a": 4.464, "b": 10.882, "c": 14.788}, "sites": [["Y", "4c", 0, 0.1435, 0.25], ["Y", "8f", 0, 0.423, 0.1094], ["Co", "8f", 0, 0.3007, 0.6109], ["Sn", "4c", 0, 0.8466, 0.25], ["Sn", "8f", 0, 0.1343, 0.0375]], "relaxed_in": "r²SCAN", "starting_structure": "a calculated one from the Alexandria database"}, "values": {"sites": {"Sn1": {"isomer_shift_mm_per_s": 1.7, "quadrupole_splitting_mm_per_s": 0.23, "Vzz_1e21_V_per_m2": -2.64, "asymmetry": 0.65, "Vzz_axis": "at 55° to its shortest bond (to Co)", "contact_hyperfine_field_T": null}, "Sn2": {"isomer_shift_mm_per_s": 1.77, "quadrupole_splitting_mm_per_s": -1.58, "Vzz_1e21_V_per_m2": 19.0, "asymmetry": 0.17, "Vzz_axis": "along b", "contact_hyperfine_field_T": null}}, "mean_isomer_shift_mm_per_s": 1.75}, "ground_state": {"method": "r²SCAN", "program": "dft", "energy_above_hull_meV_per_atom": 81, "magnetic_order": "antiferromagnetic"}, "notes_on_the_results": {"notes": ["At Sn1 the calculation gives a contact hyperfine field of size 0.9 T.", "At Sn2 the calculation gives a contact hyperfine field of size 1.1 T.", "By Löwdin's projections, Sn1's valence shell holds 1.34 s and 3.37 p electrons, of which the p orbital along the axis of Vzz holds 1.16 electrons, and the two across it 1.10 each on average; Sn2's valence shell holds 1.39 s and 3.15 p electrons, of which the p orbital along the axis of Vzz holds 0.91 electrons, and the two across it 1.12 each on average. These counts move charge from anions to cations, so they compare only between sites with like neighbours, and to about 0.03 electron. In our tests such counts followed large changes of a gradient, but not always those of about 10%. In a few test crystals an s electron was worth about +3.6 mm/s of shift, and a p electron −0.4.", "The remaining notes are on the crystal's structure and ground state.", "In its magnetic order, a distortion strains the crystal by up to 0.2% and shifts atoms by up to 0.03 Å, which is averaged out in the structure that is given."]}, "run_times": {"this_property": ["r²SCAN single point with electric field gradients, 2 runs (32 atoms, spin-polarised): 5.4 min (80 k-points) and 8.9 min (140 k-points) on 16 vCPUs (AMD EPYC).", "r²SCAN single point (32 atoms, 144 k-points, spin-polarised): 7.2 min on 16 vCPUs (AMD EPYC).", "Together these used 5.7 vCPU-hours."]}}